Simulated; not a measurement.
{"formula": "Zr2RuPdSb2", "space_group": "I-42d", "property": "effective masses", "method": {"name": "r²SCAN without spin–orbit coupling or phonons, as the bare bands' conductivity masses, averaged over each edge's carriers at 300 K", "program": "The DFT code and BoltzTraP2 26.3.1", "known_error": "We have no test on the edges of a gap that may lie between d levels, whose masses depend strongly on the functional."}, "notes": ["A carrier's mass is the harmonic mean over directions.", "The distance to the next band is the least at one k-point, among the states within 0.1 eV of the edge.", "Spin–orbit coupling on its heavy atoms can change the masses markedly.", "Coordinates of k are in the reciprocal axes of the conventional cell."], "caution": "The crystal's structure or ground state is in some doubt; see the notes after the results.", "structure": {"cell": {"a": 6.336, "c": 12.638}, "sites": [["Zr", "8d", 0.2443, 0.25, 0.125], ["Ru", "4a", 0, 0, 0], ["Pd", "4b", 0, 0, 0.5], ["Sb", "8d", 0.7559, 0.25, 0.125]], "relaxed_in": "r²SCAN", "starting_structure": "a calculated one from the Open Quantum Materials Database"}, "values": {"electron_mass_mₑ": 0.87, "electron_masses_by_direction_mₑ": {"in the ab plane": 0.75, "along c": 1.3}, "electron_density_of_states_mass_mₑ": 1.3, "effective_density_of_conduction_states_at_300_K_per_cm3": 3.9e+19, "conduction_bottom_at": "near k = (0, 0, 0.74)", "distance_to_the_next_conduction_band_eV": 0.0, "hole_mass_mₑ": 0.75, "hole_masses_by_direction_mₑ": {"in the ab plane": 0.74, "along c": 0.78}, "hole_density_of_states_mass_mₑ": 2.1, "effective_density_of_valence_states_at_300_K_per_cm3": 7.8e+19, "valence_top_at": "Γ", "distance_to_the_next_valence_band_eV": 0.0}, "ground_state": {"method": "r²SCAN", "program": "dft", "energy_above_hull_meV_per_atom": 0, "magnetic_order": "none"}, "notes_on_the_results": {"notes": ["The remaining notes are on the crystal's structure and ground state.", "Without spin–orbit coupling, a narrow gap in r²SCAN of a compound of Sb, Te, Hg or Tl can be too wide as well as too narrow."]}, "run_times": {"this_property": ["r²SCAN single point with band energies, 2 runs (12 atoms, 5×5×5 k-mesh): 26 s (bands at 1 k-point) and 28 s (bands at 27 k-points) on 4 vCPUs.", "r²SCAN single point with band energies, 5 runs (12 atoms, 5×5×5 k-mesh): from 21 s (bands at 166 k-points) to 35 s (bands at 320 k-points) on 16 vCPUs (AMD EPYC), summing to 2.3 min.", "BoltzTraP2, band interpolation and Boltzmann transport (12 atoms, 6 bands, 660 irreducible k-points): 15 s on 4 vCPUs (AMD EPYC).", "Together these used 41 vCPU-minutes."]}}